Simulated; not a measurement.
{"material": "amorphous SiO₂/largely crystalline HfO₂ with an oxide layer of 50% Ac and 50% Tl, at 3.6×10¹⁴ cations/cm²", "family": "thinner and thicker dipole layers between amorphous silica and largely crystalline hafnia", "design": {"dopant": "Ac", "codopant": "Tl", "share": 50, "cations": 4}, "added_cations_1e14_per_cm2": {"Ac": 1.81, "Tl": 1.81}, "method": "Learned potentials made this structure. NEP89 quenched the two films, and PET-MAD relaxed them, and then, with every mass set to 25 u, melted the middle of the stack at 5000 K, held it at 3200 K for 4.5 ps, cooled it to 1400 K in 9 ps and then to 100 K, and relaxed it. r²SCAN in our DFT code at 500 eV (PAW, Γ point, dipole correction) then relaxed it for up to 12 steps, towards 0.12 eV/Å. Atoms tagged 0 stayed where the potentials put them, and those tagged 2 moved as one body. The undoped stacks' and crystalline oxides' values were calculated beforehand in our DFT code, with the same PAW files. A threshold shift is the vacuum step of a blank, which is the same stack with a layer of HfO₂, less this stack's. The blank's layer has as many cations as this one. What HSE06 adds to the blank is taken from a blank with eight. No cell was tested for whether bonds still join the silica to the hafnia.", "check_against_measurements": {"summary": "At these doses this method failed its check, on La, Al and Y. With 4 cations their shifts from the blank were 0.165 V off (root mean square), where predicting no shift gives 0.166, and with 12 they were 0.37 V off, against 0.29. From the stack with no layer, which wasn't the check's zero, they were 0.05 and 0.20 V off. At both doses the three came out in the measured order, and differences between them were 0.04 and 0.31 V off, against 0.26 and 0.47 for predicting none. The measured values were interpolated or scaled from other doses. The other elements, and the gap, thickness and energy, are unchecked.", "properties": {}}, "limits": "There is no silicon channel, gate metal or fixed charge, and the layer was put at the interface by hand. The potentials have no explicit long-range electrostatics. PET-MAD's energies favour large dipoles more than r²SCAN's do, so it probably exaggerates differences between layers. The slab's free faces can set its gap. The melt's height is fixed by an assumed volume for each oxide, which the added thickness mostly repeats.", "zero_of_the_shifts": "The blank only adds HfO₂ to HfO₂, which should shift nothing, yet its vacuum step lies 0.21 ± 0.05 V from that of the stack with no layer, for an unknown cause. So the zero of these shifts is unsure by about that much, and those from the blank were mostly more negative than the measured ones.", "cells": 127, "threshold_shift_V": {"mean": -0.551, "standard_error": 0.073}, "added_thickness_angstrom": {"mean": 1.508, "standard_error": 0.027}, "slab_gap_r2SCAN_plus_HSE06_opening_eV": {"mean": 4.531, "standard_error": 0.077}, "energy_per_cation_from_crystalline_oxide_eV": {"mean": -0.927, "standard_error": 0.066}, "single_cells_shifts_V": [-0.42, 0.55, -0.44, -0.34, -1.34, 0.75, -0.52, -0.66, -0.99, -1.98, -0.51, 0.9, -0.79, -1.42, -1.06, 0.29, -0.46, -1.13, 2.16, -1.58, -0.67, -0.54, -0.22, -1.11, -3.47, 0.69, -0.76, -0.99, -0.55, -2.49, -0.87, -0.16, -0.73, -1.31, -1.01, -0.58, -0.84, 0.38, -1.25, -0.98, -1.07, -0.72, 0.33, -0.47, 0.56, -1.8, -0.66, 0.76, -1.07, 0.74, -1.34, -1.95, -0.33, -0.18, 0.03, -0.74, -1.42, -0.45, -1.69, -1.51, 0.66, -1.15, 0.24, -0.23, -0.05, -0.8, -0.08, -1.36, 0.82, -0.37, -0.72, -0.29, 0.64, -0.58, -0.39, -0.86, 0.37, -1.16, -0.98, 0.49, -0.39, -0.63, -1.03, 0.82, -0.62, -0.07, -0.86, 0.13, -0.27, 0.23, -1.03, 0.06, 0.02, -0.71, -0.56, -0.76, -0.06, -0.54, -1.21, 0.03, -1.44, -0.57, -0.92, -1.0, -1.11, -0.75, -2.03, 0.28, -0.62, -0.62, 0.2, -1.78, -0.44, -1.09, -0.62, -2.26, -1.85, -0.25, -0.89, 0.73, 0.79, -1.18, 0.33, -1.0, -0.91, 1.14, 0.56], "report": "Means over 127 cells, each ± its standard error. Learned potentials melted, quenched and relaxed them, and r²SCAN relaxed their middles further.\nLeft out: 1 because an atom of the melt reached an outer face.\nThreshold shift from the blank: −0.55 ± 0.07 V. Single cells scatter by 0.82 V, with quartiles of −1.03, −0.62 and −0.06 V.\nThat is a dipole of −0.40 ± 0.05 D for each added cation, counted positive where the hafnia's side is positive.\nFrom the stack with no layer, the shift would be −0.33 ± 0.08 V. At this dose that zero came nearer the measurements, on the three elements that were compared.\nFormal ionic charges on the same atoms, with no electronic screening, would give −0.86 ± 0.35 V from the blank.\nIn 4 of the cells, HSE06 at fixed atoms moves the shift by +0.02 ± 0.05 V. That isn't included.\nNo measured shift was compared for Ac.\nNo measured shift was compared for Tl.\nAc: effective coordination number 5.4, with Ac–O bonds of 2.51 Å. Of its oxygens, 46% also bind Si and 67% Hf. Its depths have a standard deviation of 1.3 Å.\nTl: effective coordination number 4.2, with Tl–O bonds of 2.71 Å. Of its oxygens, 62% also bind Si and 55% Hf. Its depths have a standard deviation of 1.6 Å.\nAgainst the stack with no layer, Si–O–Si bridges change by −0.1 ± 0.2 a cell, and oxygens on just one Si by +0.3 ± 0.3. Against the blank, whose HfO₂ itself opens about two bridges, they change by +1.4 ± 0.2 and −2.9 ± 0.3.\nThickness added to the stack with no layer: +1.51 ± 0.03 Å. The melt was held 1.49 Å taller, by an assumed 41.0 Å³ for each added cation with its oxygen, so this thickness mostly repeats an input.\nGap of the whole slab: 4.53 ± 0.08 eV, against 5.13 in the blank. It is r²SCAN's mean of 3.72 eV, plus the 0.81 eV that HSE06 adds in 4 of the cells.\nIn r²SCAN the highest filled state lies 78% on O, 16% on Tl, with 16% in the two unmelted outer layers. In r²SCAN the lowest empty state lies 42% on O, 31% on Hf, 20% on Tl, with 40% in the two unmelted outer layers. A state's shares are as our DFT code divides it among the atoms, and another division would give other shares.\nEnergy to take in a cation from Ac₂O₃ (space group 164, relaxed in r²SCAN in VASP) and Tl₂O (space group 166, at its PBEsol structure): −0.93 ± 0.07 eV. It includes what the fast quench leaves in the glass.\nThe blank's layer has as many cations as this one. What HSE06 adds to the blank is taken from a blank with eight. No cell was tested for whether bonds still join the silica to the hafnia.\nr²SCAN's root mean square force on the melted atoms was 0.27 eV/Å before it relaxed them. The largest force left in a cell has a median of 0.11 eV/Å, and is at most 1.75.", "run_times": ["melt and quench of 2 cells with the learned potential PET-MAD, 64 runs (152 atoms): 2,760 to 8,044 s each on 4 vCPUs (AMD EPYC).", "r²SCAN relaxation in our DFT code, 127 runs (152 atoms): 263 to 1,882 s each on 16 vCPUs (AMD EPYC, Intel Xeon).", "HSE06 single point in our DFT code, 4 runs (152 atoms): 665 to 1,235 s each on 16 vCPUs (AMD EPYC, Intel Xeon)."]}